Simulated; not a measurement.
{"formula": "BaPdS2", "space_group": "Cmcm", "property": "large polarons", "method": {"name": "r²SCAN+rVV10, by Fröhlich's model and Feynman's solution of it, from the band masses, the Born charges and the vibrations at Γ, with the response to a field in r²SCAN", "program": "dft", "known_error": "In our tests on six simple semiconductors and halides, the electrons' coupling lay within 20% of the value that follows from measurements in five (listed by Devreese, arXiv:cond-mat/0004497) and was half of it in CuCl (whose measured phonon we took from memory), and holes, edges of d or f bands and compounds of Pb, Bi or Po weren't tested."}, "notes": ["Masses are in electron masses, at the polar phonons' energy from each band edge, and α is the Fröhlich coupling. The model leaves out short-range forces, which can trap a carrier whatever its α."], "caution": "Some of these results are doubtful; see the notes after them.", "structure": {"cell": {"a": 6.782, "b": 10.663, "c": 5.6}, "sites": [["Ba", "4c", 0, 0.3496, 0.25], ["Pd", "4a", 0, 0, 0], ["S", "8g", 0.2374, 0.0965, 0.25]], "relaxed_in": "r²SCAN+rVV10", "starting_structure": "a calculated one from the Materials Project"}, "values": {"electron_frohlich_coupling": 2.02, "electron_polaron_binding_meV": 36, "electron_polaron_mass_m_e": 0.8, "hole_frohlich_coupling": 3.82, "hole_polaron_binding_meV": 71, "hole_polaron_mass_m_e": null, "mean_longitudinal_polar_phonon_meV": 17}, "ground_state": {"method": "r²SCAN+rVV10", "program": "dft", "energy_above_hull_meV_per_atom": 15, "magnetic_order": "none"}, "notes_on_the_results": {"notes": ["ε∞ is 7.04 and ε₀ is 20.3, and 1/ε∞ − 1/ε₀, as a mean over directions, is 0.0920. The longitudinal polar modes that screen most lie between 10 and 37 meV. One mean stands for them only roughly.", "Electrons, at Γ: the conductivity mass is 0.53, and α uses ⟨√m⟩² = 0.56. Summed over the polar modes, α is 2.02, and with a mean phonon of 17 meV the length √(ħ/2mω) is 20.0 Å. The polaron is bound by 35.6 meV, and its mass is 0.80.", "Holes, at Γ: the conductivity mass is 1.1, and α uses ⟨√m⟩² = 1.9. Summed over the polar modes, α is 3.82, and with a mean phonon of 18 meV the length √(ħ/2mω) is 10.5 Å. The polaron is bound by 71.1 meV, and its mass is 9.7. With the band's anisotropy, the coupling is taken to add to the polaron's mass as α = 6.35 would in a round band. By direction and band, the masses run from about 0.40 to 23 or more, so one mass stands for them only roughly. The polaron's mass counts as no value, since at so strong a coupling it rises steeply with any error in α, and the carrier may trap itself.", "With so narrow a calculated gap, ε∞ and a light band's mass can be far off, and the polarons' values with them.", "The remaining notes are on the crystal's structure and ground state.", "In r²SCAN+rVV10, a gap as narrow as this crystal's is often half the real one, or less."]}, "run_times": {"this_property": ["r²SCAN+rVV10 finite-difference Γ-point phonons with their ground state (8 atoms, 192 k-points): 45 s on 16 vCPUs (AMD EPYC).", "r²SCAN DFPT permittivity and Born charges with their ground state (8 atoms, 192 k-points, further k-points of its own for the field's response): 39 s on 16 vCPUs (AMD EPYC).", "r²SCAN+rVV10 single point with band energies (8 atoms, 120 k-points, bands at 56 k-points): 8 s on 4 vCPUs (AMD EPYC).", "Together these used 23 vCPU-minutes."]}}